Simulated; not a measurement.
{"formula": "Y8GeTe4Se3", "space_group": "R-3m", "property": "Bader charges", "method": {"name": "r²SCAN+rVV10, with Bader's analysis of the density", "program": "our DFT code", "known_error": "In our tests on over 100 crystals, our DFT code's and VASP's mean charges of an element differed by 0.01 e in the median, and by about 0.3 e at most, in perchlorates, where our DFT code's match a calculation with all the electrons."}, "notes": ["A Bader charge is not an oxidation state: in a salt it's usually smaller, and in an alloy it also counts how the atoms share the space.", "Our own script averages the atoms' charges, and gives any maximum of the density on a bond between two like atoms of a non-metal or metalloid to those atoms.", "Electrons between the atoms, as in an electride, count as an atom's unless the density has a maximum there.", "The values leave out spin–orbit coupling."], "values": {"mean_charges_e": {"Y": 1.67, "Ge": -2.31, "Te": -1.47, "Se": -1.72}, "mean_basin_volumes_Å3": {"Y": 16.7, "Ge": 34.6, "Te": 40.1, "Se": 32.1}}, "structure": {"cell": {"a": 8.354, "c": 21.082}, "sites": [["Y", "6c", 0, 0, 0.2612], ["Y", "18h", 0.1633, 0.8367, 0.0723], ["Ge", "3a", 0, 0, 0], ["Te", "3b", 0, 0, 0.5], ["Te", "9d", 0.5, 0, 0.5], ["Se", "9e", 0.5, 0, 0]], "relaxed_in": "r²SCAN+rVV10", "starting_structure": "a calculated one from the Alexandria database"}, "ground_state": {"method": "r²SCAN+rVV10", "program": "our DFT code", "energy_above_hull_meV_per_atom": 13, "magnetic_order": "none"}, "run_times": {"this_property": ["Our DFT code, r²SCAN+rVV10 single point with Bader charges (16 atoms, 8×8×8 k-mesh): 32 s on 16 vCPUs (AMD EPYC)."]}}